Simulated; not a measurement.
{"material": "amorphous Ge₃₇Te₆₃", "family": "selector and phase-change alloys", "design": {"base": "Ge", "second": "Te", "second_percent": 63, "third": null, "third_percent": 0, "fourth": null, "fourth_percent": 0}, "nominal_atomic_percent": {"Ge": 37.0, "Te": 63.0}, "method": "One cell of this glass, which learned potentials quenched from the melt and DFT then relaxed. One cell's values scatter about the glass's. The melts were cooled under a load, which was chosen to bring six trial glasses near their measured densities. So fast a quench leaves more disorder than a real glass has, and the composition may really crystallise or unmix. VASP then calculated the cells in r²SCAN+rVV10 at one k-point, without spin. A cell counts as relaxed if no force is over 0.15 eV/Å. A learned potential proposes how the ions follow a strain or a field, and directions in which it slides are pinned. That can leave one cell's modulus a fifth too high. The moduli are Voigt's averages, an upper bound. Neighbours are counted within 0.4 Å of the sum of their covalent radii but not across four-membered rings, and their means are over the atoms. The mean bond length averages each kind of bond's median. The formation energy is from the elements' crystals and molecules, whose runs had their own cutoff and k-meshes, with no correction. The electrons' responses are plain r²SCAN's. The spectrum is of independent electrons on a finer mesh, with the empty bands raised by HSE06's shift. Tauc's line is fitted where α is 100,000 to 400,000 per cm. The index is at 1550 nm, from that spectrum alone. The index leaves out the defects' absorption, below the Tauc gap or under 0.25 eV in r²SCAN. A nearly gapless cell's index can be a fifth from the others'.", "check_against_measurements": {"summary": "Against measurements on chalcogenide films and glasses, this method's mean error, and its root-mean-square error in a change, were: density 3% low and 4% (32 cases, and 1 with no value); Young's modulus 14% low and 20% (32 cases); index 7% high and 11% (18 cases); dielectric constant κ 4% high and 24% (8 cases, and 2 with no value); Tauc gap 22% low and 29% (27 cases). Over amorphous materials of all sorts, they were 1% high and 2% for 50 bond lengths, and 1% high and 13% for 53 coordination numbers. Between like materials the Tauc gap did no better than predicting no change. There were too few cases to judge dielectric constant κ. No formation energy or thermal conductivity was compared.", "properties": {"density": {"bar": "met", "least_change_taken_as_resolved": "10%"}, "Young's modulus": {"bar": "missed, with an error in a change of 20%, against a bar of 13% and 44% for predicting no change", "least_change_taken_as_resolved": "22%"}, "refractive index": {"bar": "missed, with an error in a change of 11%, against a bar of 3.5% and 22% for predicting no change", "least_change_taken_as_resolved": "13%"}, "mean bond length": {"bar": "missed, with an error in a change of 2.7% among films, against a bar of 2% and 22% for predicting no change", "least_change_taken_as_resolved": "4%"}, "mean coordination number": {"bar": "missed, with an error in a change of 13% (15% among films), against a bar of 10% and 69% for predicting no change", "least_change_taken_as_resolved": "17%"}}, "failed": {"Tauc gap, between like materials": "an error in a change of 29%, against a bar of 9% and 24% for predicting no change"}}, "atoms_in_the_cell": {"Ge": 37, "Te": 63}, "density_g_per_cm3": 5.505, "youngs_modulus_gpa": 23.856, "mean_coordination": 2.88, "mean_bond_length_angstrom": 2.721, "formation_energy_ev_per_atom": 0.054, "bulk_modulus_gpa": 19.025, "shear_modulus_gpa": 9.239, "failures": [], "structure_from_the_learned_potential": {"cubic_cell_side_angstrom": 14.645, "positions_angstrom": {"Ge": [[1.458, 8.209, 10.76], [8.368, 6.207, 5.886], [1.853, 4.401, 2.8], [14.403, 4.252, 9.35], [3.745, 2.809, 2.9], [10.432, 0.984, 1.3], [14.146, 0.76, 8.627], [9.882, 4.049, 12.334], [4.935, 9.781, 7.813], [7.02, 11.088, 3.794], [2.626, 11.748, 11.617], [4.063, 2.742, 13.786], [2.892, 2.317, 9.647], [10.493, 14.187, 12.434], [9.269, 10.122, 11.716], [0.624, 10.207, 0.142], [5.331, 6.804, 9.629], [7.823, 6.056, 1.207], [13.683, 12.593, 5.472], [3.22, 12.67, 0.626], [6.11, 8.639, 3.533], [0.134, 6.349, 6.185], [12.09, 1.38, 7.037], [6.841, 3.798, 10.883], [8.982, 11.873, 0.548], [13.547, 5.268, 2.213], [13.408, 10.865, 11.477], [6.268, 1.317, 5.19], [8.89, 8.284, 0.878], [0.348, 2.158, 12.284], [9.459, 13.842, 5.32], [11.955, 7.178, 11.486], [0.957, 8.134, 3.57], [10.257, 12.937, 8.902], [5.761, 10.658, 11.485], [10.976, 5.264, 8.408], [4.708, 14.27, 4.157]], "Te": [[12.434, 0.989, 13.973], [3.966, 12.539, 5.964], [5.065, 1.862, 11.552], [11.321, 3.691, 5.931], [5.705, 4.476, 8.479], [9.642, 11.555, 3.098], [6.982, 8.785, 9.347], [14.373, 8.356, 13.198], [5.094, 3.622, 4.945], [5.996, 6.138, 12.163], [5.384, 6.798, 1.593], [5.621, 2.243, 1.167], [9.219, 5.493, 3.448], [8.44, 12.555, 10.713], [4.79, 12.924, 13.139], [11.381, 9.497, 10.109], [7.115, 10.067, 0.173], [11.007, 11.208, 13.612], [11.285, 8.4, 14.457], [13.476, 6.679, 9.1], [8.476, 1.371, 3.871], [12.453, 4.219, 12.823], [1.465, 0.244, 10.697], [0.785, 3.009, 7.341], [11.423, 5.316, 0.737], [9.897, 11.203, 7.004], [0.66, 12.515, 13.687], [1.029, 5.969, 0.84], [9.55, 8.447, 3.405], [10.247, 7.536, 6.997], [14.319, 3.0, 3.214], [0.748, 9.089, 6.141], [2.475, 6.011, 4.753], [3.529, 9.218, 12.371], [6.239, 0.839, 7.794], [9.443, 6.135, 10.823], [9.604, 0.587, 7.776], [6.881, 12.046, 6.324], [0.7, 10.539, 9.676], [1.641, 4.404, 11.149], [12.381, 2.82, 10.098], [12.127, 14.592, 4.704], [0.761, 13.433, 7.172], [3.64, 9.806, 3.76], [4.512, 11.918, 9.494], [6.019, 7.325, 5.836], [13.709, 10.236, 2.252], [8.14, 3.881, 14.318], [9.239, 1.735, 11.289], [1.843, 1.717, 14.474], [12.291, 13.688, 1.289], [0.64, 12.183, 3.45], [12.688, 10.257, 6.188], [3.548, 0.453, 7.338], [3.77, 5.402, 13.676], [3.222, 9.834, 0.88], [8.582, 3.899, 7.146], [12.479, 13.357, 10.187], [8.454, 14.322, 14.491], [3.141, 7.671, 8.516], [5.831, 12.922, 2.258], [13.055, 6.946, 4.116], [2.446, 0.625, 3.412]]}}, "structure_relaxed_by_dft": {"cubic_cell_side_angstrom": 14.791, "positions_angstrom": {"Ge": [[1.523, 8.251, 10.975], [8.434, 6.354, 5.919], [1.946, 4.455, 2.834], [14.369, 4.17, 9.373], [3.812, 2.806, 2.862], [10.467, 1.098, 1.24], [14.318, 0.626, 8.701], [9.892, 4.175, 12.537], [5.074, 9.931, 7.89], [7.153, 11.172, 3.789], [2.585, 12.025, 11.621], [4.031, 2.818, 13.799], [2.82, 2.371, 9.631], [10.483, 14.365, 12.535], [9.462, 10.157, 11.984], [0.567, 10.296, 0.162], [5.519, 6.994, 9.806], [7.985, 6.229, 1.344], [13.82, 12.657, 5.563], [3.118, 12.793, 0.522], [5.954, 8.813, 3.617], [0.135, 6.288, 6.296], [12.155, 1.432, 7.162], [6.858, 3.856, 10.912], [9.183, 11.99, 0.495], [13.77, 5.395, 2.208], [13.43, 10.917, 11.538], [6.402, 1.24, 5.151], [9.094, 8.422, 0.917], [0.254, 2.058, 12.348], [9.604, 14.007, 5.524], [12.054, 7.177, 11.568], [1.082, 8.189, 3.72], [10.334, 12.968, 9.036], [5.85, 11.036, 11.674], [10.982, 5.242, 8.459], [4.803, 14.35, 4.137]], "Te": [[12.533, 0.818, 14.168], [4.017, 12.721, 6.03], [4.984, 1.956, 11.516], [11.333, 3.72, 6.032], [5.769, 4.688, 8.506], [9.745, 11.802, 3.092], [7.143, 8.969, 9.423], [14.59, 8.353, 13.415], [5.339, 3.59, 4.815], [6.087, 6.186, 12.328], [5.523, 6.93, 1.748], [5.589, 2.249, 1.037], [9.479, 5.752, 3.547], [8.51, 12.537, 10.879], [4.761, 13.192, 13.24], [11.46, 9.494, 10.22], [7.3, 10.194, 0.134], [11.276, 11.36, 13.765], [11.504, 8.437, 14.559], [13.511, 6.624, 9.104], [8.697, 1.287, 3.939], [12.503, 4.105, 12.819], [1.489, 0.216, 10.705], [0.664, 2.995, 7.362], [11.68, 5.479, 0.664], [9.985, 11.185, 7.151], [0.614, 12.604, 13.83], [1.199, 6.081, 0.902], [9.812, 8.734, 3.452], [10.392, 7.558, 7.08], [14.515, 3.076, 3.146], [0.773, 9.045, 6.317], [2.534, 6.009, 4.866], [3.559, 9.509, 12.508], [6.369, 0.824, 7.769], [9.466, 6.262, 11.01], [9.712, 0.563, 8.049], [6.97, 11.995, 6.369], [0.685, 10.548, 9.844], [1.457, 4.314, 11.188], [12.384, 2.708, 10.214], [12.253, 14.682, 4.848], [0.839, 13.593, 7.134], [3.55, 9.931, 3.775], [4.612, 12.106, 9.555], [6.096, 7.51, 5.918], [13.895, 10.291, 2.354], [8.2, 4.054, 14.595], [9.115, 1.831, 11.58], [1.83, 1.759, 14.521], [12.229, 13.876, 1.554], [0.598, 12.344, 3.479], [12.825, 10.326, 6.351], [3.668, 0.502, 7.346], [3.736, 5.458, 13.661], [3.218, 9.934, 0.701], [8.477, 4.038, 7.177], [12.623, 13.331, 10.25], [8.532, 14.432, 14.593], [3.277, 7.766, 8.755], [5.837, 12.915, 2.227], [13.226, 6.956, 4.208], [2.545, 0.593, 3.378]]}}, "run_times": ["melt and quench on a learned NEP in LAMMPS, and an anneal on PET-MAD-S 1.6, 6 runs (100 atoms): 1,169 to 1,877 s each on 4 vCPUs (AMD EPYC).", "r²SCAN+rVV10 relaxation in VASP, 6 runs (100 atoms): 411 to 1,979 s each on 16 vCPUs (AMD EPYC, Intel Xeon).", "r²SCAN response to a field in VASP, 3 runs (100 atoms): 2,071 to 3,984 s each on 16 vCPUs (AMD EPYC, Intel Xeon).", "r²SCAN+rVV10 force constants in VASP, 3 runs (100 atoms): 583 to 818 s each on 16 vCPUs (AMD EPYC).", "r²SCAN+rVV10 elastic constants in VASP, 6 runs (100 atoms): 784 to 2,289 s each on 16 vCPUs (AMD EPYC, Intel Xeon).", "HSE06 levels in VASP, 4 runs (100 atoms): 196 to 401 s each on 16 vCPUs (AMD EPYC, Intel Xeon).", "r²SCAN optical spectrum in VASP, 4 runs (100 atoms): 448 to 882 s each on 16 vCPUs (AMD EPYC, Intel Xeon).", "r²SCAN response to a field in VASP, with no result: 59 s on 16 vCPUs (Intel Xeon)."]}